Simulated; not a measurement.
{"formula": "YAlSe3", "space_group": "Pm", "property": "band gap", "method": {"name": "HSE06, without phonons or spin–orbit coupling, but for the values that name the coupling", "program": "dft", "known_error": "In our tests on 150 semiconductors to which it gave 1 to 4 eV, HSE06 missed the measured gap by 0.3 eV on average, and was up to about 1 eV too narrow in ionic ones."}, "notes": ["Coordinates of k are in the reciprocal axes of the conventional cell."], "caution": "The crystal's structure or ground state is in some doubt; see the notes after the results.", "values": {"band_gap_eV": 2.47, "gap_type": "indirect", "valence_top_at": "zone-boundary point k = (0.5, 0, −0.5)", "conduction_bottom_at": "zone-boundary point k = (0.5, 0, 0)", "least_direct_gap_eV": 2.51, "least_direct_gap_at": "zone-boundary point k = (0.5, 0, 0)", "band_gap_with_spin_orbit_eV": 2.44}, "structure": {"cell": {"a": 8.766, "b": 3.881, "c": 10.061, "beta": 115.1}, "sites": [["Y", "1a", 0, 0, 0], ["Y", "1a", 0.1222, 0, 0.6799], ["Al", "1b", 0.188, 0.5, 0.4057], ["Al", "1b", 0.6724, 0.5, 0.7602], ["Se", "1a", 0.2527, 0, 0.2954], ["Se", "1a", 0.7655, 0, 0.6714], ["Se", "1b", 0.1715, 0.5, 0.9094], ["Se", "1b", 0.3729, 0.5, 0.6656], ["Se", "1b", 0.7789, 0.5, 0.0187], ["Se", "1b", 0.9486, 0.5, 0.4546]], "relaxed_in": "r²SCAN+rVV10", "starting_structure": "a calculated one from the Alexandria database"}, "ground_state": {"method": "r²SCAN+rVV10", "program": "dft", "energy_above_hull_meV_per_atom": 64, "band_gap_eV": 2.01, "magnetic_order": "none"}, "notes_on_the_results": {"notes": ["The gap with spin–orbit coupling is HSE06's, less the 0.03 eV that the coupling takes from the gap in r²SCAN on this structure.", "The remaining notes are on the crystal's structure and ground state.", "Another structure of this formula, one from Alexandria in space group Pm too but with its atoms arranged differently, lies 39 meV per atom below the crystal."]}, "run_times": {"this_property": ["HSE06 single point with band energies (10 atoms, 48 k-points, bands at 3 k-points): 25 s on 16 vCPUs (AMD EPYC).", "r²SCAN single point, 2 runs (10 atoms): 9 s (32 k-points) and 27 s (120 k-points) on 4 vCPUs (AMD EPYC).", "r²SCAN single point with band energies (10 atoms, 32 k-points, bands at 86 k-points): 25 s on 16 vCPUs (AMD EPYC).", "r²SCAN single point with band energies (10 atoms, 32 k-points, bands at 33 k-points): 18 s on 4 vCPUs (AMD EPYC).", "r²SCAN+SOC single point with band energies (10 atoms, 32 k-points, with a search for the band edges over many further k-points): 51 s on 16 vCPUs (AMD EPYC).", "Together these used 31 vCPU-minutes.", "Of these, the runs added for a study of the band edges with spin–orbit coupling (methods run: r²SCAN, r²SCAN+SOC) used 24 vCPU-minutes.", "A calculation may also rest on runs that weren't added for it."]}}